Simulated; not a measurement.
{"formula": "P3TeO9", "space_group": "Cc", "property": "band gap and magnetic moments under pressure", "method": {"name": "r²SCAN, from cells of slightly less and more volume with the shape and atoms relaxed, at 0 K", "program": "dft", "known_error": "In our tests of r²SCAN on nine mostly stiff crystals without moments, the gap's dE/d ln V was on average 1.0 eV from the measured one and its dE/dP 7 meV per GPa, though a soft crystal's error per GPa can be many times that, and those tests say nothing of a magnet's slopes."}, "notes": ["The slopes leave out spin–orbit coupling, which can change them.", "The remaining notes are on the crystal's structure and ground state.", "r²SCAN can choose the wrong magnetic order, or give one to a crystal that really has none."], "caution": "Some of these results are doubtful; see the notes after them.", "values": {"gap_slope_with_pressure_meV_per_GPa": 29.5, "gap_slope_with_log_volume_eV": -0.67, "least_direct_gap_slope_with_log_volume_eV": null, "log_moment_slope_with_log_volume": 0.05, "hydrostatic_bulk_modulus_GPa": 22.8}, "structure": {"cell": {"a": 13.209, "b": 7.238, "c": 9.783, "beta": 129.43}, "sites": [["P", "4a", 0, 0.0518, 0], ["P", "4a", 0.0911, 0.378, 0.9348], ["P", "4a", 0.215, 0.1208, 0.843], ["Te", "4a", 0.3636, 0.2386, 0.6698], ["O", "4a", 0.0844, 0.1053, 0.6413], ["O", "4a", 0.1018, 0.2086, 0.0566], ["O", "4a", 0.1516, 0.457, 0.5488], ["O", "4a", 0.1936, 0.3016, 0.9082], ["O", "4a", 0.2224, 0.0478, 0.4373], ["O", "4a", 0.3299, 0.1529, 0.8472], ["O", "4a", 0.3933, 0.384, 0.5025], ["O", "4a", 0.4506, 0.4743, 0.8238], ["O", "4a", 0.4564, 0.1198, 0.2629]], "relaxed_in": "r²SCAN", "starting_structure": "a calculated one from the Alexandria database"}, "ground_state": {"method": "r²SCAN", "program": "dft", "energy_above_hull_meV_per_atom": 69, "band_gap_eV": 1.4, "band_gap_with_spin_orbit_eV": 1.32, "magnetic_order": "ferromagnetic", "kind_of_order_is_decided_in_this_method": false}, "notes_on_the_results": {"notes": ["With 2% less and more volume (steps of 0.02 in ln V), and the shape and atoms relaxed, in the same magnetic order, the pressure changes by +0.47 and −0.44 GPa, which is a bulk modulus of 22.8 GPa. Each 1% of volume changes a by 0.78%, b by 0.06% and c by −0.12%, and the angles too.", "The r²SCAN gap changes by +13 meV when squeezed and by −13 meV when stretched, so dE/d ln V is −0.67 eV and dE/dP is 29.5 meV per GPa.", "The least direct gap changes by −16 meV when squeezed and by −67 meV when stretched. Those make no single slope. The squeezed side alone gives a dE/d ln V of 0.81 eV and the stretched side −3.33, and neither counts as a result.", "The integral of the spin density's size, which is 0.08 μB per atom, changes by −0.06% when squeezed and by +0.15% when stretched, so d ln m/d ln V is 0.05. The net moment doesn't change.", "A slope of under 1 eV in the volume is within the method's error, so even its sign is unsure.", "The remaining notes are on the crystal's structure and ground state.", "The magnetic order is undecided, since the lowest states are too close to rank with confidence.", "Where a spin is spread over several atoms, as here, the gap in r²SCAN was typically about half of HSE06's in our tests."]}, "run_times": {"this_property": ["r²SCAN relaxation in a fixed cell, 9 runs (26 atoms, 100 k-points, spin-polarised): from 2.1 min (6 steps) to 3.0 min (7 steps) on 16 vCPUs (Intel Xeon), summing to 22 min.", "r²SCAN single point with band energies, 3 runs (26 atoms, 100 k-points, spin-polarised): from 41 s (bands at 52 k-points) to 57 s (bands at 53 k-points) on 16 vCPUs (Intel Xeon), summing to 2.4 min.", "Together these used 6.4 vCPU-hours."]}}